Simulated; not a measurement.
{"formula": "MnPt2Cu6", "space_group": "C2/m", "property": "plasma frequency and Fermi velocity", "method": {"name": "r²SCAN", "program": "The DFT code and BoltzTraP2 26.3.1", "known_error": "In our tests on 28 metals, its plasma frequencies missed the measured ones by 13% in the median and were mostly too high, most of all in the magnets Fe and FeSn, at 1.7 and 2.6 times the measured."}, "notes": ["BoltzTraP2 interpolated the bands from 5096 irreducible k-points. The sums over the Fermi surface are at 300 K, without spin–orbit coupling. The plasma frequency is Drude's, unscreened. All electrons are taken to have one mean free path λ, which isn't calculated. Correlations that make electrons heavier are left out.", "These are the figures of the magnetic order that is given, and can change much with that order.", "The remaining notes are on the crystal's structure and ground state.", "r²SCAN can give a metal moments that are too large, or that the real one lacks, and can choose the wrong order."], "values": {"plasma_frequency_eV": 4.67, "rms_fermi_velocity_1e5_m_per_s": 5.73, "resistivity_times_mean_free_path_1e-16_ohm_m2": 13.8, "lowest_plasma_frequency_eV": 4.2, "highest_plasma_frequency_eV": 5.39, "resistivity_times_mean_free_path_along_best_axis_1e-16_ohm_m2": 10.7, "resistivity_times_mean_free_path_along_worst_axis_1e-16_ohm_m2": 16.4}, "structure": {"cell": {"a": 11.077, "b": 3.67, "c": 5.919, "beta": 108.1}, "sites": [["Mn", "2a", 0, 0, 0], ["Pt", "4i", 0.4441, 0, 0.6726], ["Cu", "4i", 0.1172, 0, 0.6713], ["Cu", "4i", 0.2259, 0, 0.3324], ["Cu", "4i", 0.3266, 0, 0.9992]], "relaxed_in": "r²SCAN", "starting_structure": "a calculated one from the Alexandria database"}, "ground_state": {"method": "r²SCAN", "program": "dft", "energy_above_hull_meV_per_atom": 47, "magnetic_order": "antiferromagnetic"}, "notes_on_the_results": {"notes": ["The plasma frequency is 5.39 eV at 8° from the normal to the bc plane, 4.34 along b and 4.20 at 8° from c, with a root mean square of 4.67. On their own k-mesh, these sums have 0.32 states per eV and atom at the Fermi level.", "The resistivity times λ is 10.7 × 10⁻¹⁶ Ω m² at 7° from a, 15.8 at 7° from the normal to the ab plane and 16.4 along b, with a harmonic mean of 13.8."]}, "run_times": {"this_property": ["r²SCAN single point with band energies, 40 runs (18 atoms, 450 k-points, spin-polarised): from 50 s (bands at 111 k-points) to 2.5 min (bands at 255 k-points) on 16 vCPUs (AMD EPYC), summing to 64 min.", "BoltzTraP2, band interpolation and Boltzmann transport, 4 runs (18 atoms, 14 bands): from 10 s (239 irreducible k-points) to 27 s (1,796 irreducible k-points) on 4 vCPUs (AMD EPYC), summing to 61 s.", "BoltzTraP2, band interpolation and Boltzmann transport (18 atoms, 14 bands, 5,096 irreducible k-points): 61 s on 32 vCPUs (AMD EPYC).", "Together these used 18 vCPU-hours."]}}